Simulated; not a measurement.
{"formula": "Ag2ZnCl5", "space_group": "C2/c", "property": "orbital make-up of the electronic states", "method": {"name": "r²SCAN+rVV10, with Löwdin's projections of the states", "program": "our DFT code", "known_error": "In our tests on 61 crystals, our DFT code and VASP agreed within 0.05 eV on a centre and 1 point on a share nine times in ten, but another choice of orbitals often changes a share by 10 to 60% of itself, and typically moves a centre by 0.1 eV, or by 0.3 for an early metal's d and 0.7 for a metal's p."}, "notes": ["Our DFT code projects the states on free atoms' orbitals, made orthogonal by Löwdin's method, and our own script averages over energy, so counts and shares are approximate.", "A shell's centre is the mean energy of the middle 80% of its filled states, over all its element's atoms, and its marks are the means around their 10% and 90% points. Its count includes its share of the bonds, so a formally empty shell has one too.", "In our tests against measurement (in arXiv:1505.05245 and arXiv:2007.11150), r²SCAN put the d states of Zn and Cd 1.6 to 3.2 eV too high.", "Energies are from the Fermi level, and states are counted down to −12 eV, or −17 for Zn 3d and Cl 3p. A shell may have gaps between its marks, so its centre is a mean and needn't be a level. Weight in a distant band can pull a mark far out, and the centre too.", "Densities of states are of both spins, and are converged to about 5%, except beside narrow peaks and in dips. Those at the Fermi level are averaged over about 0.1 eV, so beside a steep edge they take in its tail.", "The rest of the states lies in shells that aren't named, such as most elements' outer s, or in no orbital, as between the atoms. Most metals' empty p shells aren't projected on, so their neighbours' counts and shares take in part of that weight."], "caution": "The crystal's structure or ground state is in some doubt; see the notes after the results.", "values": {"filled_shells": {"Ag 4d": {"electrons_per_atom": 9.7, "centre_eV": -2.57, "lower_mark_eV": -4.3, "upper_mark_eV": -0.8}, "Zn 3d": {"electrons_per_atom": 10.0, "centre_eV": -5.88, "lower_mark_eV": -6.2, "upper_mark_eV": -4.3}, "Cl 3p": {"electrons_per_atom": 5.6, "centre_eV": -2.54, "lower_mark_eV": -5.0, "upper_mark_eV": -0.8}}, "states_at_the_fermi_level_per_eV_per_atom": 0.53, "mean_states_per_eV_per_atom_in_ranges_from_the_fermi_level": {"−1.5 to 0 eV": 0.9, "−0.3 to 0 eV": 0.84, "0 to 0.3 eV": 0.29, "0 to 1.5 eV": 0.085}, "shares_at_the_fermi_level_percent": {"Cl 3p": 54, "Ag 4d": 41, "Zn 3d": 1, "the rest": 4}, "states_at_the_fermi_level_per_eV_per_atom_of_its_element": {"Ag 4d": 0.86, "Zn 3d": 0.033, "Cl 3p": 0.46}}, "structure": {"cell": {"a": 10.579, "b": 8.966, "c": 9.574, "beta": 117.73}, "sites": [["Ag", "4a", 0, 0, 0], ["Ag", "4c", 0.25, 0.25, 0], ["Zn", "4e", 0, 0.3928, 0.25], ["Cl", "4e", 0, 0.9298, 0.25], ["Cl", "8f", -0.0127, 0.2747, 0.0353], ["Cl", "8f", 0.1983, 0.4657, 0.8228]], "relaxed_in": "r²SCAN+rVV10", "starting_structure": "a calculated one from the Alexandria database"}, "ground_state": {"method": "r²SCAN+rVV10", "program": "our DFT code", "energy_above_hull_meV_per_atom": 77, "magnetic_order": "none"}, "notes_on_the_results": {"notes": ["Within 1.5 eV of the Fermi level the density of states, per eV and atom and averaged over about 0.1 eV, is highest (1.34) at the lower end of that range. Within 1.5 eV of the Fermi level it is lowest (0.000) at the upper end of that range.", "The remaining notes are on the crystal's structure and ground state.", "By the formula's charges, there are holes on its Ag or its anions, which r²SCAN+rVV10 may spread too far. So the real crystal may have moments or a gap, as most other salts with such holes do in our calculations."]}, "run_times": {"this_property": ["Our DFT code, r²SCAN+rVV10 single point with density of states (16 atoms, 180 k-points, 800-point k-mesh for the density of states): 95 s on 16 vCPUs (Intel Xeon)."]}}